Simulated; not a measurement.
{"formula": "Ti4PS5", "space_group": "C2/m", "property": "relaxed structure and formation energy", "method": {"name": "r²SCAN", "program": "dft", "known_error": "On compounds other than oxides and halides in our tests, it missed measured formation enthalpies by 0.06 eV per atom and volumes by 1.6% on average. Its competing phases and elements may have used any of our builds. Put on one zero, their energies agreed within 0.13 meV per atom in nine of ten, but about one magnetic run in fifty ended in another state."}, "notes": ["A learned potential took the relaxation's first steps, and DFT finished it. No distortion of lower symmetry was looked for, except any that an order of spins or orbitals brings, so the crystal may be unstable against one.", "The hull is built from a list of measured and predicted phases of these elements, in the same method. Most of those were relaxed by a learned potential and then loosely by DFT, which in a few left the potential's cell as it was.", "In our tests the cohesive energies of 22 transition metals missed by 0.4 eV per atom on average, and a compound carries its elements' errors in proportion.", "The states at the Fermi level are averaged over about 0.1 eV.", "A label such as Ti1 counts that element's sites, in the structure's order.", "Our list of phases has no other structure of this formula, so none was compared."], "values": {"formation_energy_eV_per_atom": -1.474, "energy_above_hull_meV_per_atom": 69, "cohesive_energy_eV_per_atom": 5.16, "band_gap_eV": 0.0, "states_at_fermi_level_per_eV_per_atom": 0.53, "unenhanced_sommerfeld_coefficient_mJ_per_K2_per_mol_of_atoms": 1.25, "density_g_per_cm3": 3.56, "volume_Å3_per_atom": 17.85, "magnetic_order": "none", "dimensions_of_bonding": 3, "is_polar": false, "nearest_neighbours_Å": {"Ti–S": 2.39, "Ti–P": 2.44}, "neighbours": {"Ti1": "5 S (3 at 2.42 and 2 at 2.48 Å) and 1 P at 2.47 Å [TiS₅P octahedron]", "Ti2": "4 S (1 at 2.39, 2 at 2.49 and 1 at 2.51 Å) and 2 P at 2.44 Å [TiS₄P₂ octahedron]", "P": "6 Ti (4 at 2.44 and 2 at 2.47 Å)", "S1": "4 Ti at 2.49 Å", "S2": "4 Ti (1 at 2.42, 2 at 2.48 and 1 at 2.51 Å)", "S3": "3 Ti (1 at 2.39 and 2 at 2.42 Å)"}, "shortest_distances_of_other_pairs_Å": {"Ti–Ti": 3.4}, "lowest_mixture_of_other_formulas": [{"formula": "Ti2S3", "space_group": "Cc", "share_of_atoms": 0.833, "formation_energy_eV_per_atom": -1.641, "structure_is_by_analogy": true}, {"formula": "TiP2", "space_group": "Pnma", "share_of_atoms": 0.1, "formation_energy_eV_per_atom": -0.884, "structure_is_from": "the Materials Project"}, {"formula": "TiP", "space_group": "P6_3/mmc", "share_of_atoms": 0.067, "formation_energy_eV_per_atom": -1.314, "structure_is_from": "the Materials Project"}], "energy_above_that_mixture_meV_per_atom": 69}, "structure": {"cell": {"a": 15.041, "b": 3.459, "c": 7.009, "beta": 101.7}, "sites": [["Ti", "4i", 0.1676, 0, 0.0812], ["Ti", "4i", 0.498, 0, 0.7541], ["P", "2a", 0, 0, 0], ["S", "2c", 0, 0, 0.5], ["S", "4i", 0.3317, 0, 0.1721], ["S", "4i", 0.3358, 0, 0.6791]], "relaxed_in": "r²SCAN", "before_relaxation": {"source": "a calculated one from the Alexandria database", "space_group": "C2/m", "cell": {"a": 15.059, "b": 3.451, "c": 7.042, "beta": 101.44}, "sites": [["Ti", "4i", 0.1677, 0, 0.0791], ["Ti", "4i", 0.4982, 0, 0.7546], ["P", "2a", 0, 0, 0], ["S", "2c", 0, 0, 0.5], ["S", "4i", 0.3315, 0, 0.1747], ["S", "4i", 0.336, 0, 0.6801]]}}, "notes_on_the_results": {"notes": ["Through its 1 P and 5 S, Ti1 shares edges with 8 Ti, and corners with 2 Ti (Ti–S/P–Ti 177 to 180°). Through its 2 P and 4 S, Ti2 shares edges with 8 Ti, and corners with 5 Ti (Ti–P/S–Ti 177 to 180°).", "The formation energy is relative to ω-Ti (lower in r²SCAN than its usual form), black P (measured enthalpies usually start from red P or else from white P, which lies higher) and orthorhombic S₈.", "No lower state came from starting with parallel or opposed spins."]}, "run_times": {"relaxation_and_ground_state": ["The learned potential PET-MAD, first guess at the structure, which DFT may not use (10 atoms): 16 s on 4 vCPUs (AMD EPYC).", "r²SCAN single point, 3 runs (10 atoms): from 5 s (200 k-points, light settings) to 11 s (60 k-points, spin-polarised) on 4 vCPUs (AMD EPYC), summing to 21 s.", "r²SCAN single point, 9 runs: from 6 s (10 atoms, 200 k-points, spin-polarised, light settings) to 28 s (20 atoms, 96 k-points, spin-polarised, light settings) on 16 vCPUs (AMD EPYC), summing to 2.0 min.", "r²SCAN relaxation, 2 runs (10 atoms): 9 s (240 k-points, 5 steps) and 23 s (576 k-points, 4 steps) on 16 vCPUs (AMD EPYC).", "r²SCAN single point with band energies (10 atoms, 288 k-points, bands at 348 k-points): 12 s on 16 vCPUs (AMD EPYC).", "Together these used 47 vCPU-minutes."]}}